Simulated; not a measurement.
{"formula": "CaZn2As2", "space_group": "P-3m1", "property": "self-trapping of a carrier as a small polaron", "of": {"carrier": "electron"}, "method": {"name": "r²SCAN supercell at one k-point, searched from several distortions in PBEsol, with the carrier's self-interaction avoided by taking its energy from an orbital of the distorted, neutral cell and its forces from a run with a twentieth of it", "program": "VASP 6.6.1, with our DFT code for the permittivities", "known_error": "In 34 cases in oxides and halides, of which only three were free holes, it agreed with measurement on whether a carrier traps itself."}, "notes": ["A starting distortion around a single atom was calculated for Ca and Zn, and for no other element."], "structure": {"cell": {"a": 4.146, "c": 6.99}, "sites": [["Ca", "1a", 0, 0, 0], ["Zn", "2d", "1/3", "2/3", 0.3691], ["As", "2d", "1/3", "2/3", 0.7404]], "relaxed_in": "r²SCAN", "starting_structure": "a measured one from the Crystallography Open Database"}, "values": {"trapping_energy_eV": 0.0}, "ground_state": {"method": "r²SCAN", "program": "our DFT code", "energy_above_hull_meV_per_atom": 0, "magnetic_order": "none"}, "notes_on_the_results": {"notes": ["The supercell has 50 atoms, and its images lie 10.0 Å apart. In that cell, at one mean-value k-point, away from Γ, VASP relaxed three starting distortions with PBEsol, in which none bound the electron, and then the likeliest of them with r²SCAN. In r²SCAN, at that k-point, the undistorted cell's lowest empty orbital is 44% on Zn, 37% on Ca and 20% on As, counting only what lies within spheres about the atoms, which would miss much of it if it is s-like.", "No self-trapped electron was found. From the likeliest starting structure it spread too far to count as localised in both functionals, even when the forces that it exerts on the atoms were artificially increased. So the trapping energy is given as 0. A large polaron, wider than the cell, isn't ruled out.", "The remaining notes are on the crystal's structure and ground state.", "At its size, the gap in r²SCAN is typically 20 to 40% too narrow, by our tests, and can be under half the real one."]}, "run_times": {"this_property": ["Our DFT code, r²SCAN single point (5 atoms, 144 k-points): 6 s on 4 vCPUs (AMD EPYC).", "Our DFT code, r²SCAN DFPT Γ-point phonons, permittivity and Born charges with their ground state (5 atoms, 243 k-points, 1,125-point k-mesh for the density and further k-points of its own for the field's response): 39 s on 16 vCPUs (AMD EPYC)."]}}